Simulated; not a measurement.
{"title": "NH₂* → NH* + H*, at two neighbouring atoms of a step's edge (C–NH₂ and bare C) on otherwise H-covered 4H-SiC(0001) with bilayer steps", "sort": "decomposition of an adsorbed fragment", "process": "epitaxy on 4H-SiC from the vapour, or its doping, pretreatment or contamination", "equation": "NH₂* → NH* + H*", "surface": "H-covered 4H-SiC(0001) with bilayer steps: the face that ends in Si, with a strip of the top bilayer, four zigzag chains wide, that runs along ⟨11-20⟩ and repeats every eight. The slab is two atomic layers thinner between the strips. The site is at the edge that ends in atoms with one dangling bond each. At the other edge, a top atom of Si is bonded to the lower terrace, and one of C bears two H. The terraces are far narrower than an off-axis wafer's, and only one of the polytype's two sorts of bilayer is on top. Each dangling bond bears H, except at the reacting site. The site is two neighbouring atoms of a step's edge (C and C), of which the first bears NH₂ and the second nothing. What it costs to uncover a site isn't counted. In the equation, * marks a group on the surface.", "series": [{"series": "decomposition of an adsorbed fragment, as the face changes (reaction: NH₂* → NH* + H*; crystal: 4H-SiC; cover of the other sites: H; other atom's group: nothing)", "what_changes": "the face", "here": "(0001) with bilayer steps, at two neighbouring atoms of a step's edge (C–NH₂ and bare C)"}, {"series": "decomposition of an adsorbed fragment, as the reaction changes (crystal: 4H-SiC; face: (0001) with bilayer steps; cover of the other sites: H; site: two neighbouring atoms of a step's edge; other atom's group: nothing)", "what_changes": "the reaction", "here": "NH₂* → NH* + H*, at two neighbouring atoms of a step's edge (C–NH₂ and bare C)"}], "method": {"slab": "The slab has 6 atomic layers, and was built at the bulk's r²SCAN+rVV10 lattice constants. Its lowest two layers are held, as is the underside's ending of H. The top's reconstruction and cover were chosen, and weren't tested against others. For this record DFT relaxed all but the 96 held atoms of the slab's 225 (Si₈₀C₈₀H₆₄N), in a periodic cell of 12.30 by 21.30 Å at 90° (2.62 nm²) that is 20 Å high.", "dft": "Plane-wave PAW DFT in our DFT code, with a cutoff of 510 eV (around which the plane waves fade out), the single k-point (0.25, 0.25), Gaussian smearing of 0.02 eV and a dipole correction. Structures were converged on r²SCAN+rVV10's own forces, to 0.03 eV/Å unless a doubt says otherwise, by our optimiser, in which a learned potential only chooses the next point. Each energy is then a single point with a search for lower electronic states, magnetic ones included. The values in HSE06-D3(BJ), rev-vdW-DF2 and RPBE are such single points on r²SCAN+rVV10's structures, and not those methods' own minima or saddles. RPBE has no dispersion term, so can put a state that dispersion binds, as it does a large adsorbed molecule, far too high.", "search": "Paths were searched with the potential PET-MAD (PET-MAD-S 1.6, learned from r²SCAN without spin), with D3(BJ) added. From 1 choice of reacting atoms it relaxed 97 poses with the bonds half made, tried to climb from 3 of them to saddles, and drove the bonds from 10 other starts, and found 13 paths, repeats included. 2 of the lowest paths were then tried in DFT. The record gives one that runs downhill from the gas if there is one, and otherwise the lowest, preferring those without side reactions. Each saddle has a negative curvature in DFT, and was followed down on both sides. A lower path, or another reaction altogether, may exist.", "clusters": "A value “on a cluster” is the slab's in HSE06-D3(BJ), plus the named method's less HSE06-D3(BJ)'s on C2H12NSi3, which is cut from each structure around the reacting atoms, with H on its 8 cut bonds. A gas is its own cluster. Those runs are our DFT code's, all-electron and scalar-relativistic, with the functionals in x2c-TZVPPall with added diffuse functions, and with no counterpoise correction. CCSD(T) is on restricted Hartree–Fock orbitals, with a frozen core and frozen natural orbitals, in x2c-TZVPPall, and MP2 adds the step to x2c-QZVPPall with diffuse functions, without extrapolating. Whatever the cluster leaves out, such as most of a molecule's binding by dispersion, stays the hybrid's. As a test of the cut, the change from r²SCAN+rVV10 to HSE06-D3(BJ) in the barrier differs by 0.01 eV between cluster and slab, or 1% of that value.", "zero_point_terms": "They are harmonic, from the vibrations of 10 atoms at and around the reacting bonds, with all the others held. Each is for r²SCAN+rVV10's own states, and needn't suit a method whose value is between others."}, "known_errors": ["This sort of step missed our check against measurements. Against a barrier that we estimated from the measured lifetime of SiH₃ on Si(001) and an assumed prefactor, with zero-point terms added and the lowest of our mechanisms, r²SCAN+rVV10 was 0.34 eV too low (36% of its size). On the same structures the error was 0.34 eV (37%) in HSE06-D3(BJ), 0.53 eV (56%) in rev-vdW-DF2, 0.40 eV (43%) in RPBE.", "In 94 random steps of this kind, a second search with two to four times the tries found a path more than 0.1 eV lower, or one with no barrier, in 6, where barriers averaged 1.0 eV. Six slower ones hadn't ended, and neither search can find a mechanism that wasn't among its routes.", "On our structures, mostly of non-metals, VASP's single points repeated 133 of r²SCAN+rVV10's barriers to 0.008 eV on average (1% of their mean size), and 159 reaction energies to 0.012 eV (1%). A finer k-mesh moved such values by under 0.01 eV on average (under 1%), and by 0.17 eV at most.", "Energies are electronic ones, extrapolated to no smearing, with no zero-point, thermal or entropy terms and no spin–orbit coupling. They hold for this slab and coverage, and the slab's size wasn't varied for this case."], "reacting_bonds": {"site_and_mechanism": "the group's H moves to a surface C atom that is two bonds from its site", "bonds_to_form": ["H224–C31"], "bonds_to_break": ["N223–H224"]}, "outcome": "One saddle was found on the path.", "values": [{"quantity": "barrier", "definition": "The energy of the saddle less that of the surface before the step.", "eV": {"r²SCAN+rVV10": 1.2, "CCSD(T) on a cluster": 1.47, "HSE06-D3(BJ)": 1.3, "rev-vdW-DF2": 1.03, "RPBE": 1.07, "ωB97M-V on a cluster": 1.48}, "agreement": "The slab's 3 methods with dispersion span 0.27 eV, or 22% of r²SCAN+rVV10's value.", "zero_point_term_to_add_eV": {"r²SCAN+rVV10": -0.17}}, {"quantity": "reverse barrier", "definition": "The energy of the saddle less that of the path's end.", "eV": {"r²SCAN+rVV10": 1.56, "CCSD(T) on a cluster": 1.8, "HSE06-D3(BJ)": 1.63, "rev-vdW-DF2": 1.38, "RPBE": 1.42, "ωB97M-V on a cluster": 1.83}, "agreement": "The slab's 3 methods with dispersion span 0.25 eV, or 16% of r²SCAN+rVV10's value.", "zero_point_term_to_add_eV": {"r²SCAN+rVV10": -0.09}}, {"quantity": "reaction energy", "definition": "The energy of the path's end less that of the surface before the step. It's negative where the step releases energy. The product is the minimum in which this path ends, and may not be the lowest.", "eV": {"r²SCAN+rVV10": -0.36, "CCSD(T) on a cluster": -0.33, "HSE06-D3(BJ)": -0.33, "rev-vdW-DF2": -0.36, "RPBE": -0.36, "ωB97M-V on a cluster": -0.35}, "agreement": "The slab's 3 methods with dispersion agree on the sign, and span 0.03 eV, or 8% of r²SCAN+rVV10's value. RPBE, without dispersion, has the same sign as r²SCAN+rVV10.", "zero_point_term_to_add_eV": {"r²SCAN+rVV10": -0.08}}], "rate_constants": {"about": "log₁₀ of rates in s⁻¹ over one saddle at one site, by harmonic transition-state theory. Each takes its method's energies, and r²SCAN+rVV10's quantum vibrations of the atoms that the zero-point terms cover, with those under 50 cm⁻¹ raised to that. The spread is that of the methods with dispersion. It isn't the whole error, since tunnelling, other paths, anharmonic motion and the other atoms' entropy are left out. None is given where a barrier is too low for the theory, or from a molecule that the method binds by under 3kT. They haven't been checked against measurements, and aren't rates of growth or etching.", "tables": [{"of": "From the surface before the step over the saddle.", "rates": [{"celsius": 1100, "log10_per_second": {"r²SCAN+rVV10": 9.0, "CCSD(T) on a cluster": 8.0, "HSE06-D3(BJ)": 8.6, "rev-vdW-DF2": 9.6, "RPBE": 9.5, "ωB97M-V on a cluster": 8.0}, "spread_in_decades": 1.6}, {"celsius": 1350, "log10_per_second": {"r²SCAN+rVV10": 9.6, "CCSD(T) on a cluster": 8.8, "HSE06-D3(BJ)": 9.3, "rev-vdW-DF2": 10.2, "RPBE": 10.0, "ωB97M-V on a cluster": 8.7}, "spread_in_decades": 1.5}, {"celsius": 1600, "log10_per_second": {"r²SCAN+rVV10": 10.1, "CCSD(T) on a cluster": 9.4, "HSE06-D3(BJ)": 9.8, "rev-vdW-DF2": 10.5, "RPBE": 10.4, "ωB97M-V on a cluster": 9.3}, "spread_in_decades": 1.2}]}, {"of": "Backwards from the path's end over the saddle.", "rates": [{"celsius": 1100, "log10_per_second": {"r²SCAN+rVV10": 7.2, "CCSD(T) on a cluster": 6.3, "HSE06-D3(BJ)": 7.0, "rev-vdW-DF2": 7.9, "RPBE": 7.7, "ωB97M-V on a cluster": 6.2}, "spread_in_decades": 1.7}, {"celsius": 1350, "log10_per_second": {"r²SCAN+rVV10": 8.1, "CCSD(T) on a cluster": 7.3, "HSE06-D3(BJ)": 7.9, "rev-vdW-DF2": 8.6, "RPBE": 8.5, "ωB97M-V on a cluster": 7.2}, "spread_in_decades": 1.4}, {"celsius": 1600, "log10_per_second": {"r²SCAN+rVV10": 8.7, "CCSD(T) on a cluster": 8.0, "HSE06-D3(BJ)": 8.5, "rev-vdW-DF2": 9.2, "RPBE": 9.1, "ωB97M-V on a cluster": 8.0}, "spread_in_decades": 1.2}]}]}, "notes": ["The search met a form of the surface 0.06 eV below the one that it began from, and energies count from the lower. A state that doesn't share that form may be too high by about as much."], "states": {"about": "All of these are r²SCAN+rVV10's, unless a key names another method. An atom's number is its place in the cell, and a bonded neighbour is any atom within about 1.3 times the sum of the covalent radii, which at a saddle can be a mere contact. Energies count from the surface before the step, with any arriving gas far away. An imaginary wavenumber is from DFT's curvature along a direction that the optimiser's model gave, so its size is a lower limit. Stiff vibrations are the harmonic ones above 1300 cm⁻¹, of the atoms around the reacting bonds alone. Bader's charges are left out where their basins were doubtful, and on a slab with covalent bonds between like atoms, where their signs can mislead. Löwdin's are on another scale, and are too positive by the electrons that their orbitals miss, as their mean shows. Atoms' moments are Hirshfeld's. A slab's gap and edges are those of the whole thin slab at its k-points, surface states and underside included, so they aren't the material's own. Those points omit Γ, so they can overstate even the slab's gap, and serve only to compare states. The dipole is the whole cell's, and is positive where its positive end is on top.", "in_order": [{"state": "the surface before the step", "is": "a minimum", "energy_eV": 0.0, "lengths_Å": {"H224–C31": 3.24, "N223–H224": 1.01}, "stiff_vibrations_per_cm": [1640, 2164, 2180, 3433, 3517], "bonded_neighbours_Å": {"C31": "Si16 1.85, Si15 1.85, Si47 1.85", "N223": "H224 1.01, H225 1.02, C30 1.50", "H224": "N223 1.01"}, "loewdin_charges_e": {"C31": -0.78, "N223": -0.59, "H224": 0.3, "mean of all atoms": 0.04}, "moments_muB": {"cell": 1.0, "C31": 0.61}, "gap_eV": {"r²SCAN+rVV10": 1.52, "HSE06-D3(BJ)": 2.32}, "band_edges_from_the_vacuum_eV": {"r²SCAN+rVV10": {"highest_filled": -5.78, "lowest_empty": -4.26}, "HSE06-D3(BJ)": {"highest_filled": -6.27, "lowest_empty": -3.94}}, "dipole_e_Å": -2.34}, {"state": "the path's start", "is": "a minimum", "energy_eV": 0.0, "lengths_Å": {"H224–C31": 3.24, "N223–H224": 1.01}, "stiff_vibrations_per_cm": [1640, 2164, 2180, 3433, 3517], "bonded_neighbours_Å": {"C31": "Si16 1.85, Si15 1.85, Si47 1.85", "N223": "H224 1.01, H225 1.02, C30 1.50", "H224": "N223 1.01"}, "loewdin_charges_e": {"C31": -0.78, "N223": -0.59, "H224": 0.3, "mean of all atoms": 0.04}, "moments_muB": {"cell": 1.0, "C31": 0.61}, "gap_eV": {"r²SCAN+rVV10": 1.52, "HSE06-D3(BJ)": 2.32}, "dipole_e_Å": -2.34}, {"state": "the saddle", "is": "a saddle", "energy_eV": 1.2, "lengths_Å": {"H224–C31": 1.49, "N223–H224": 1.32}, "angles_deg": {"N223–H224–C31": 143}, "imaginary_wavenumber_per_cm": 1802, "stiff_vibrations_per_cm": [1367, 1551, 2169, 2178, 3380], "bonded_neighbours_Å": {"C31": "Si15 1.84, Si47 1.87, Si16 1.88", "N223": "H225 1.02, H224 1.32, C30 1.44", "H224": "N223 1.32"}, "loewdin_charges_e": {"C31": -0.94, "N223": -0.41, "H224": 0.24, "mean of all atoms": 0.04}, "moments_muB": {"cell": 1.0, "N223": 0.4, "C31": 0.21}, "gap_eV": {"r²SCAN+rVV10": 1.19, "HSE06-D3(BJ)": 1.85}, "dipole_e_Å": -2.28}, {"state": "the path's end", "is": "a minimum", "energy_eV": -0.36, "lengths_Å": {"H224–C31": 1.1, "N223–H224": 2.99}, "stiff_vibrations_per_cm": [2172, 2181, 3018, 3312], "bonded_neighbours_Å": {"C31": "H224 1.10, Si15 1.87, Si16 1.88, Si47 1.88", "N223": "H225 1.03, C30 1.42", "H224": "C31 1.10"}, "loewdin_charges_e": {"C31": -0.94, "N223": -0.41, "H224": 0.22, "mean of all atoms": 0.04}, "moments_muB": {"cell": 1.0, "N223": 0.65}, "gap_eV": {"r²SCAN+rVV10": 2.15, "HSE06-D3(BJ)": 2.98}, "dipole_e_Å": -2.32}]}, "structures": {"about": "Positions in Å of the reacting groups and the atoms that hold them, with the vacuum along +z. The slab is periodic in its plane, so two bonded atoms may be printed a cell apart. The minima and saddles are r²SCAN+rVV10's.", "the path's start": "Si15 6.14 8.73 12.76; Si16 9.24 8.77 12.76; C30 4.61 9.64 12.18; C31 7.68 9.49 12.07; Si47 7.69 9.75 10.24; N223 4.51 10.92 12.94; H224 5.28 11.55 12.73; H225 4.55 10.73 13.94", "the saddle": "Si15 6.17 8.59 12.72; Si16 9.16 8.84 12.76; C30 4.67 9.63 12.14; C31 7.58 9.62 12.13; Si47 7.66 9.76 10.27; N223 5.27 10.81 12.72; H224 6.57 10.63 12.54; H225 5.05 10.89 13.72", "the path's end": "Si15 6.15 8.75 12.75; Si16 9.22 8.77 12.75; C30 4.58 9.66 12.14; C31 7.67 9.63 12.12; Si47 7.68 9.75 10.25; N223 4.69 10.95 12.72; H224 7.65 10.64 12.55; H225 4.29 10.94 13.67"}, "run_times": ["relaxations with the learned potential PET-MAD and D3(BJ) (225 atoms): 91 s on 8 vCPUs (AMD EPYC).", "search for the step's paths with the learned potential PET-MAD and D3(BJ) (225 atoms): 4,152 s on 16 vCPUs (AMD EPYC).", "r²SCAN+rVV10 relaxation in our DFT code, with the learned potential PET-MAD choosing the steps (225 atoms): 515 s on 16 vCPUs (Intel Xeon).", "r²SCAN+rVV10 single point in our DFT code, with a search for lower electronic states, 4 runs (225 atoms): 279 to 388 s each on 16 vCPUs (AMD EPYC).", "r²SCAN+rVV10 search for saddles and their ends in our DFT code, with the learned potential PET-MAD choosing the steps (225 atoms): 2,985 s on 16 vCPUs (AMD EPYC).", "rev-vdW-DF2 single point in our DFT code, with a search for lower electronic states (225 atoms): 160 s on 16 vCPUs (AMD EPYC).", "RPBE single point in our DFT code, with a search for lower electronic states (225 atoms): 185 s on 16 vCPUs (Intel Xeon).", "HSE06-D3(BJ) single point in our DFT code, with a search for lower electronic states (225 atoms): 21 s on one H200.", "rev-vdW-DF2 single points on 3 structures in our DFT code, with a search for lower electronic states (225 atoms): 619 s on 16 vCPUs (AMD EPYC).", "RPBE single points on 3 structures in our DFT code, with a search for lower electronic states (225 atoms): 448 s on 16 vCPUs (AMD EPYC).", "HSE06-D3(BJ) single points on 3 structures in our DFT code, with a search for lower electronic states (225 atoms): 64 s on one H200.", "r²SCAN+rVV10 force constants by finite differences in our DFT code, 4 runs (225 atoms): 2,543 to 3,030 s each on 16 vCPUs (AMD EPYC, Intel Xeon).", "single points of a molecule or a capped cluster in HSE06-D3(BJ), ωB97M-V, r²SCAN+rVV10, in a triple-zeta basis, in our DFT code, 3 runs (18 atoms): 14 to 44 s each on 8 vCPUs (AMD EPYC, Intel Xeon).", "CCSD(T) of a molecule or a capped cluster in a triple-zeta basis, with MP2 in a quadruple-zeta one, in our DFT code, 3 runs (18 atoms): 134 to 226 s each on 16 vCPUs (AMD EPYC)."]}